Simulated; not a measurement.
{"material": "amorphous SiO₂/largely crystalline HfO₂ with an oxide layer of 75% Ta and 25% Y", "family": "dipole layers between amorphous silica and largely crystalline hafnia", "design": {"dopant": "Ta", "codopant": "Y", "share": 25}, "added_cations_1e14_per_cm2": {"Ta": 5.44, "Y": 1.81}, "method": "Learned potentials made this structure. NEP89 quenched the two films, and PET-MAD relaxed them, and then, with every mass set to 25 u, melted the middle of the stack at 5000 K, held it at 3200 K for 4.5 ps, cooled it to 1400 K in 9 ps and then to 100 K, and relaxed it. r²SCAN at 500 eV (PAW, Γ point, dipole correction) then relaxed it for up to 12 steps, towards 0.12 eV/Å. Atoms tagged 0 stayed where the potentials put them, and those tagged 2 moved as one body. The undoped stacks' and crystalline oxides' values were calculated beforehand in the DFT code, with the same PAW files. A threshold shift is the vacuum step of a blank, which is the same stack with a layer of HfO₂, less this stack's.", "check_against_measurements": "This method missed its check: for six elements, differences between mean shifts were 0.32 V off, where 0.25 was allowed and predicting no change gives 0.44. That supports a large change's direction, and not its size. The other quantities are unchecked. Measured with Y alone, in other stacks: −0.14 V for 0.1 nm of its oxide, and −0.22 V for 0.7 nm (Zheng et al., IEEE Transactions on Electron Devices, 2022).", "limits": "There is no silicon channel, gate metal or fixed charge, and the layer was put at the interface by hand. The potentials have no explicit long-range electrostatics. PET-MAD's energies favour large dipoles more than r²SCAN's do, so it probably exaggerates differences between layers. The slab's free faces can set its gap. The melt's height is fixed by an assumed volume for each oxide, which the added thickness mostly repeats.", "note": "This is one small glass. Its step scatters from glass to glass by 0.6 to 1.2 V, depending on the layer, so only the mean of many is a prediction. A state's shares are as the DFT code divides it among the atoms, and another division would give other shares.", "zero_of_the_shifts": "The blank only adds HfO₂ to HfO₂, which should shift nothing, yet its vacuum step lies 0.26 ± 0.05 V from that of the stack with no layer, for an unknown cause. So the zero of these shifts is unsure by about that much, and those from the blank were mostly more negative than the measured ones. This layer's mean shift is negative from the blank and positive from the stack with no layer, so the calculation doesn't show which way it moves a threshold.", "threshold_shift_of_all_cells_V": {"mean": -0.207, "standard_error": 0.069, "cells": 126, "mean_from_the_stack_with_no_layer": 0.056}, "r2SCAN": {"vacuum_step_hafnia_less_silica_eV": -1.337, "slab_gap_eV": 4.02, "highest_filled_state_shares": {"O": 0.95, "Si": 0.0, "Hf": 0.04, "Ta": 0.0, "Y": 0.0}, "lowest_empty_state_shares": {"O": 0.33, "Si": 0.0, "Hf": 0.04, "Ta": 0.63, "Y": 0.0}, "threshold_shift_V": -0.222, "largest_force_left_eV_per_angstrom": 0.092, "dopants": {"Ta": {"effective_coordination_number": 4.69, "oxygen_bond_angstrom": 1.918, "share_of_its_oxygens_on_Si": 0.12, "share_of_its_oxygens_on_Hf": 0.56}, "Y": {"effective_coordination_number": 5.54, "oxygen_bond_angstrom": 2.274, "share_of_its_oxygens_on_Si": 0.0, "share_of_its_oxygens_on_Hf": 0.82}}, "Si_O_Si_bridges": 46, "oxygens_on_one_Si": 4, "O_O_bonds": 0}, "structure_from_the_learned_potentials": {"cell_angstrom": [10.5, 10.5, 30.0], "elements": "O O Si O O O O Si Si O O Si O O O Si O O Si Si Si O O Si O O O Si O O Si Si O O O O O Si Si O O O Si Si O O Si O O Si O O O O O O O O O Si O Si Si O O O O Si Si O O Si O Hf O Hf O Hf Hf O O Hf Hf O O O O Hf O O O O O O O Hf O Hf O Hf O Hf O O Hf O O Hf O O O Hf O Hf O O O O O Hf O O O Hf O O O O Hf Hf O Hf Hf Hf O O O Hf O O O O O Hf O O O O O Ta Ta O O Ta O O O O O O Y O Ta O O Ta Y O Ta O", "tags": "01110100010100111001001000001100110001001010111011101010000110101111011111221112112122221122211211111212211122222222111112111212122112122221122211111111111111111111111111", "positions_angstrom": [[2.293, 9.936, 7.391], [7.82, 0.876, 10.332], [5.581, 8.772, 11.697], [3.079, 4.891, 11.132], [10.026, 10.475, 7.596], [9.616, 7.24, 12.217], [7.614, 9.796, 6.287], [3.198, 8.731, 6.797], [0.568, 2.601, 8.864], [4.022, 1.798, 12.767], [9.346, 1.275, 5.499], [2.913, 1.761, 11.601], [1.461, 1.271, 8.872], [9.196, 4.045, 5.631], [5.78, 3.736, 13.126], [6.242, 6.459, 9.952], [7.783, 6.826, 10.364], [6.15, 9.936, 8.443], [1.002, 10.329, 8.291], [6.669, 4.461, 11.993], [3.392, 6.002, 7.673], [3.493, 7.612, 7.95], [7.526, 5.677, 12.695], [0.441, 7.893, 5.996], [5.853, 1.203, 6.481], [0.282, 7.858, 7.638], [1.754, 5.787, 7.739], [6.083, 5.442, 6.938], [5.323, 7.699, 10.48], [3.571, 2.46, 10.256], [0.398, 6.431, 8.448], [9.341, 2.633, 6.42], [5.79, 5.154, 10.812], [1.729, 2.844, 12.036], [2.081, 8.043, 5.724], [0.166, 2.857, 7.322], [4.703, 9.292, 6.315], [3.063, 3.953, 9.809], [6.062, 10.117, 6.826], [10.09, 9.16, 5.415], [6.303, 6.759, 17.862], [6.029, 2.026, 8.942], [2.236, 4.37, 12.423], [9.2, 10.286, 6.191], [0.917, 9.429, 9.647], [1.515, 3.792, 9.357], [1.313, 9.556, 11.203], [9.614, 5.577, 7.853], [0.02, 9.972, 12.091], [4.451, 3.013, 13.772], [9.788, 2.531, 9.857], [6.267, 6.156, 8.381], [3.738, 9.608, 16.5], [4.55, 5.86, 6.472], [2.422, 0.226, 11.419], [10.116, 6.56, 5.485], [7.469, 5.895, 6.165], [5.995, 3.833, 6.942], [8.076, 2.392, 7.4], [6.357, 0.532, 9.679], [5.605, 10.261, 10.945], [9.087, 5.544, 6.276], [8.604, 2.196, 10.903], [3.85, 4.76, 8.643], [1.618, 8.041, 11.732], [1.069, 5.508, 12.556], [3.233, 4.169, 13.703], [0.577, 6.786, 11.643], [6.465, 2.39, 7.424], [7.614, 3.437, 11.166], [0.425, 6.446, 10.048], [8.031, 7.053, 11.961], [6.614, 4.578, 20.778], [8.299, 6.055, 20.355], [4.718, 0.597, 22.575], [8.21, 1.859, 24.154], [7.151, 1.374, 16.178], [6.721, 8.664, 19.015], [10.023, 3.466, 19.125], [6.456, 3.01, 24.583], [7.808, 2.528, 18.964], [2.901, 3.499, 18.559], [9.956, 4.444, 23.052], [6.556, 9.875, 20.863], [4.718, 5.847, 22.57], [9.963, 0.568, 24.528], [1.207, 0.602, 22.571], [4.712, 7.106, 24.151], [2.541, 7.496, 20.147], [4.979, 6.88, 15.347], [9.966, 8.26, 24.581], [8.214, 8.575, 22.768], [4.715, 8.574, 22.763], [6.689, 7.234, 20.495], [1.207, 10.065, 18.888], [4.711, 1.859, 24.154], [3.527, 6.99, 17.636], [4.916, 5.578, 17.022], [8.542, 7.562, 18.472], [2.826, 8.7, 18.383], [0.965, 7.788, 17.96], [1.208, 1.86, 24.153], [4.134, 2.523, 20.037], [1.207, 3.326, 22.762], [1.21, 7.11, 24.148], [2.831, 4.85, 20.947], [3.124, 4.575, 16.808], [1.259, 5.983, 20.45], [6.467, 0.569, 24.526], [4.71, 3.321, 22.759], [2.96, 5.817, 24.514], [9.963, 9.696, 23.055], [8.206, 5.852, 22.571], [2.959, 4.44, 23.049], [8.208, 3.325, 22.764], [1.202, 5.85, 22.568], [5.678, 9.884, 14.747], [1.354, 2.463, 19.364], [7.827, 7.816, 15.684], [4.783, 0.968, 16.686], [10.043, 9.946, 20.933], [2.96, 8.257, 24.58], [4.668, 8.991, 19.34], [4.816, 0.473, 20.393], [9.936, 4.669, 20.863], [6.461, 5.817, 24.527], [2.933, 10.388, 20.893], [6.46, 8.259, 24.585], [10.098, 8.756, 19.188], [6.466, 9.692, 23.057], [8.218, 0.602, 22.573], [1.119, 0.791, 20.473], [8.121, 0.874, 20.455], [6.459, 4.444, 23.054], [1.119, 4.882, 18.689], [9.958, 3.011, 24.581], [2.96, 0.568, 24.522], [8.212, 7.107, 24.155], [2.959, 3.008, 24.579], [10.028, 7.232, 20.521], [5.905, 3.527, 17.625], [1.213, 8.576, 22.757], [9.957, 5.818, 24.524], [2.964, 9.692, 23.054], [3.288, 1.862, 17.519], [0.94, 1.2, 14.303], [9.208, 1.95, 12.397], [4.737, 2.383, 15.205], [7.078, 8.35, 12.347], [4.072, 8.38, 14.83], [10.026, 0.631, 13.476], [9.928, 6.046, 16.294], [8.559, 5.027, 18.596], [7.721, 2.948, 16.982], [4.473, 8.595, 12.895], [6.403, 1.896, 20.941], [5.587, 1.044, 18.604], [6.472, 9.56, 17.219], [4.566, 4.828, 19.041], [7.448, 4.71, 16.107], [4.54, 6.503, 20.442], [8.402, 9.988, 18.995], [7.284, 9.635, 15.577], [9.802, 1.954, 20.515], [2.394, 7.687, 14.972], [5.881, 3.224, 19.594], [1.6, 6.206, 16.556], [9.578, 2.92, 17.177], [8.246, 6.314, 16.887], [8.872, 10.331, 14.744]]}, "structure_after_r2SCAN": {"cell_angstrom": [10.5, 10.5, 30.0], "elements": "O O Si O O O O Si Si O O Si O O O Si O O Si Si Si O O Si O O O Si O O Si Si O O O O O Si Si O O O Si Si O O Si O O Si O O O O O O O O O Si O Si Si O O O O Si Si O O Si O Hf O Hf O Hf Hf O O Hf Hf O O O O Hf O O O O O O O Hf O Hf O Hf O Hf O O Hf O O Hf O O O Hf O Hf O O O O O Hf O O O Hf O O O O Hf Hf O Hf Hf Hf O O O Hf O O O O O Hf O O O O O Ta Ta O O Ta O O O O O O Y O Ta O O Ta Y O Ta O", "tags": "01110100010100111001001000001100110001001010111011101010000110101111011111221112112122221122211211111212211122222222111112111212122112122221122211111111111111111111111111", "positions_angstrom": [[2.293, 9.936, 7.391], [7.873, 0.906, 10.305], [5.671, 8.862, 11.621], [3.093, 4.901, 11.091], [10.026, 10.475, 7.596], [9.686, 7.33, 12.176], [7.614, 9.796, 6.287], [3.198, 8.731, 6.797], [0.568, 2.601, 8.864], [4.118, 1.878, 12.701], [9.346, 1.275, 5.499], [3.004, 1.768, 11.543], [1.461, 1.271, 8.872], [9.196, 4.045, 5.631], [5.831, 3.866, 13.08], [6.296, 6.531, 9.924], [7.846, 6.891, 10.305], [6.15, 9.936, 8.443], [1.002, 10.329, 8.291], [6.735, 4.547, 11.943], [3.392, 6.002, 7.673], [3.493, 7.612, 7.95], [7.63, 5.742, 12.626], [0.441, 7.893, 5.996], [5.853, 1.203, 6.481], [0.282, 7.858, 7.638], [1.754, 5.787, 7.739], [6.083, 5.442, 6.938], [5.391, 7.789, 10.417], [3.618, 2.467, 10.188], [0.398, 6.431, 8.448], [9.341, 2.633, 6.42], [5.835, 5.247, 10.796], [1.785, 2.833, 11.961], [2.081, 8.043, 5.724], [0.166, 2.857, 7.322], [4.703, 9.292, 6.315], [3.064, 3.948, 9.783], [6.062, 10.117, 6.826], [10.09, 9.16, 5.415], [6.537, 7.204, 17.67], [6.029, 2.026, 8.942], [2.244, 4.378, 12.37], [9.2, 10.286, 6.191], [0.935, 9.443, 9.657], [1.52, 3.79, 9.343], [1.427, 9.568, 11.19], [9.614, 5.577, 7.853], [0.223, 10.061, 12.15], [4.506, 3.128, 13.674], [9.789, 2.578, 9.834], [6.267, 6.156, 8.381], [3.931, 9.988, 16.32], [4.55, 5.86, 6.472], [2.578, 0.215, 11.35], [10.116, 6.56, 5.485], [7.469, 5.895, 6.165], [5.995, 3.833, 6.942], [8.076, 2.392, 7.4], [6.407, 0.561, 9.652], [5.656, 10.35, 10.923], [9.087, 5.544, 6.276], [8.629, 2.235, 10.893], [3.85, 4.76, 8.643], [1.71, 8.034, 11.682], [1.078, 5.513, 12.519], [3.251, 4.218, 13.634], [0.627, 6.815, 11.617], [6.465, 2.39, 7.424], [7.622, 3.466, 11.132], [0.44, 6.438, 10.041], [8.109, 7.128, 11.899], [6.906, 5.093, 20.501], [8.538, 6.576, 20.101], [4.976, 1.134, 22.289], [8.468, 2.396, 23.868], [7.42, 1.783, 15.92], [6.963, 9.171, 18.769], [10.26, 3.96, 18.875], [6.714, 3.547, 24.297], [8.084, 3.045, 18.699], [3.164, 3.932, 18.387], [10.214, 4.982, 22.765], [6.815, 10.393, 20.592], [4.975, 6.384, 22.283], [10.221, 1.105, 24.242], [1.465, 1.139, 22.284], [4.97, 7.643, 23.865], [2.848, 8.018, 20.008], [5.193, 7.23, 15.165], [10.224, 8.797, 24.295], [8.471, 9.112, 22.482], [4.973, 9.111, 22.476], [6.939, 7.768, 20.26], [1.435, 10.515, 18.613], [4.969, 2.396, 23.868], [3.778, 7.396, 17.51], [5.186, 5.983, 16.826], [8.77, 8.045, 18.25], [3.057, 9.138, 18.209], [1.225, 8.123, 17.899], [1.466, 2.397, 23.866], [4.416, 3.012, 19.845], [1.465, 3.863, 22.475], [1.467, 7.647, 23.862], [3.052, 5.334, 20.631], [3.408, 4.954, 16.619], [1.505, 6.522, 20.151], [6.725, 1.106, 24.239], [4.968, 3.858, 22.473], [3.217, 6.354, 24.227], [10.221, 10.234, 22.768], [8.464, 6.389, 22.284], [3.216, 4.977, 22.762], [8.465, 3.862, 22.477], [1.46, 6.387, 22.282], [5.915, 10.191, 14.442], [1.572, 2.936, 19.109], [7.998, 8.273, 15.528], [5.011, 1.288, 16.606], [10.268, 10.457, 20.646], [3.218, 8.794, 24.293], [4.913, 9.528, 19.085], [5.058, 0.992, 20.157], [10.199, 5.186, 20.585], [6.719, 6.354, 24.241], [3.17, 10.893, 20.611], [6.718, 8.796, 24.298], [10.318, 9.242, 18.942], [6.724, 10.229, 22.77], [8.476, 1.139, 22.286], [1.351, 1.266, 20.186], [8.354, 1.384, 20.166], [6.717, 4.981, 22.767], [1.37, 5.341, 18.429], [10.216, 3.548, 24.295], [3.218, 1.105, 24.235], [8.47, 7.644, 23.869], [3.217, 3.546, 24.293], [10.265, 7.752, 20.303], [6.165, 3.977, 17.362], [1.47, 9.114, 22.471], [10.215, 6.355, 24.237], [3.221, 10.23, 22.768], [3.555, 2.177, 17.509], [1.244, 1.456, 14.241], [9.299, 2.044, 12.362], [4.844, 2.57, 15.113], [7.152, 8.42, 12.273], [4.249, 8.725, 14.7], [10.321, 0.86, 13.442], [10.166, 6.559, 16.071], [8.821, 5.534, 18.352], [7.971, 3.383, 16.702], [4.536, 8.765, 12.78], [6.688, 2.428, 20.728], [5.967, 1.576, 18.435], [6.545, 10.058, 16.976], [4.85, 5.253, 18.825], [7.701, 5.169, 15.867], [4.814, 6.988, 20.153], [8.631, 10.489, 18.686], [7.474, 10.08, 15.374], [10.041, 2.447, 20.247], [2.572, 8.045, 14.86], [6.163, 3.711, 19.345], [1.832, 6.57, 16.419], [9.821, 3.41, 16.906], [8.481, 6.759, 16.676], [9.215, 10.622, 14.754]]}, "run_times": ["melt and quench of 2 cells with the learned potential PET-MAD, 64 runs (170 atoms): 2,291 to 6,774 s each on 4 vCPUs (AMD EPYC, Intel Xeon).", "r²SCAN relaxation, 128 runs (170 atoms): 118 to 1,296 s each on 16 vCPUs (AMD EPYC, Intel Xeon).", "HSE06 single point, 4 runs (170 atoms): 442 to 1,157 s each on 16 vCPUs (AMD EPYC)."]}